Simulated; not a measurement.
{"formula": "BaMg3Pd", "space_group": "Pm-3m", "property": "orbital make-up of the electronic states", "method": {"name": "r²SCAN, with Löwdin's projections of the states", "program": "our DFT code", "known_error": "In our tests on 61 crystals, our DFT code and VASP agreed within 0.05 eV on a centre and 1 point on a share nine times in ten, but another choice of orbitals often changes a share by 10 to 60% of itself, and typically moves a centre by 0.1 eV, or by 0.3 for an early metal's d and 0.7 for a metal's p."}, "notes": ["Our DFT code projects the states on free atoms' orbitals, made orthogonal by Löwdin's method, and our own script averages over energy, so counts and shares are approximate.", "A shell's centre is the mean energy of the middle 80% of its filled states, over all its element's atoms, and its marks are the means around their 10% and 90% points. Its count includes its share of the bonds, so a formally empty shell has one too.", "Energies are from the Fermi level, and states are counted down to −12 eV, or −17 for Ba 5p. A shell may have gaps between its marks, so its centre is a mean and needn't be a level. Weight in a distant band can pull a mark far out, and the centre too.", "Densities of states are of both spins, and are converged to about 5%, except beside narrow peaks and in dips. Those at the Fermi level are averaged over about 0.1 eV, so beside a steep edge they take in its tail.", "The empty d shell of Ba is projected on for the shares, and not for the counts.", "The d shell of Ba is wide enough to take in part of the neighbours' states, so its weight at the Fermi level can be too high.", "These states are calculated without spin–orbit coupling, which would split Ba 5p.", "The remaining notes are on the crystal's structure and ground state.", "r²SCAN can give a metal moments that are too large, or that the real one lacks, and can choose the wrong order."], "caution": "Some of these results are doubtful; see the notes after them.", "values": {"filled_shells": {"Ba 5p": {"electrons_per_atom": 6.0, "centre_eV": -14.11, "lower_mark_eV": -14.2, "upper_mark_eV": -14.0}, "Pd 4d": {"electrons_per_atom": 9.8, "centre_eV": -3.3, "lower_mark_eV": -3.6, "upper_mark_eV": -3.0}}, "states_at_the_fermi_level_per_eV_per_atom": 0.58, "mean_states_per_eV_per_atom_in_ranges_from_the_fermi_level": {"−1.5 to 0 eV": 0.43, "−0.3 to 0 eV": 0.68, "0 to 0.3 eV": 0.51, "0 to 1.5 eV": 0.44}, "shares_at_the_fermi_level_percent": {"Ba 5d": 50, "Pd 4d": 3, "the rest": 47}, "states_at_the_fermi_level_per_eV_per_atom_of_its_element": {"Ba 5d": 1.45, "Pd 4d": 0.085}}, "structure": {"cell": {"a": 5.17}, "sites": [["Ba", "1a", 0, 0, 0], ["Mg", "3c", 0, 0.5, 0.5], ["Pd", "1b", 0.5, 0.5, 0.5]], "relaxed_in": "r²SCAN", "starting_structure": "a calculated one from the Alexandria database"}, "ground_state": {"method": "r²SCAN", "program": "our DFT code", "energy_above_hull_meV_per_atom": 30, "magnetic_order": "ferromagnetic"}, "notes_on_the_results": {"notes": ["Within 1.5 eV of the Fermi level the density of states, per eV and atom and averaged over about 0.1 eV, is highest (0.70) at −0.20 eV. It stays above half of that from −0.78 to +0.33 eV. Within 1.5 eV of the Fermi level it is lowest (0.27) at +0.40 eV.", "The rest of the states lies in shells that aren't named, such as most elements' outer s, or in no orbital, as between the atoms. At the Fermi level it is so large that the named shells are a poor description. Most metals' empty p shells aren't projected on, so their neighbours' counts and shares take in part of that weight."]}, "run_times": {"this_property": ["Our DFT code, r²SCAN single point with density of states, 2 runs (5 atoms, 7×7×7 k-mesh, 13×13×13 k-mesh for the density of states, spin-polarised): 33 to 34 s each on 4 vCPUs (AMD EPYC).", "Of these, the runs added for the analysis of the shells (methods run: r²SCAN) used 2.2 vCPU-minutes.", "Of these, the runs added for the analysis of the Fermi level (methods run: r²SCAN) used 2.3 vCPU-minutes.", "A calculation may also rest on runs that weren't added for it."]}}